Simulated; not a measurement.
{"formula": "CH8BN", "space_group": "Pnma", "property": "relaxed structure and formation energy", "method": {"name": "r²SCAN+rVV10", "program": "dft", "known_error": "On molecular and organic crystals with hydrogen in our tests, none with a Hubbard U, it put 14 formation energies 0.1 eV per atom below their measured enthalpies, and made volumes 5% too small, on average. Its competing phases and elements may have used any of our builds. Put on one zero, their energies agreed within 0.13 meV per atom in nine of ten, but about one magnetic run in fifty ended in another state."}, "notes": ["The hull is built from a list of measured and predicted phases of these elements, in the same method. Most of those were relaxed by a learned potential and then loosely by DFT, which in a few left the potential's cell as it was.", "The formation energy leaves out zero-point energy, which matters with so much hydrogen, and in our tests those of compounds rich in N–H bonds lay 0.06 to 0.19 eV per atom below their measured enthalpies.", "The cohesive energy is relative to free atoms, and not to free molecules.", "An organic compound can lie far above the hull and still keep, since its bonds change only over high barriers.", "The groups are judged by their atoms' distances, and leave out bonds to metals.", "A label such as H1 counts that element's sites, in the structure's order.", "The formation energy is relative to graphite, H₂ molecules, α-rhombohedral B and N₂ molecules.", "Our list of phases has no other structure of this formula, so none was compared.", "In a crystal of molecules, the gap in r²SCAN+rVV10 was typically 35 to 45% narrower than by G₀W₀ in our tests."], "values": {"formation_energy_eV_per_atom": -0.243, "energy_above_hull_meV_per_atom": 132, "cohesive_energy_eV_per_atom": 3.65, "band_gap_eV": 6.75, "gap_is_direct": false, "least_direct_gap_eV": 6.78, "density_g_per_cm3": 0.89, "volume_Å3_per_atom": 7.61, "magnetic_order": "none", "covalent_groups_of_non_metals_per_formula_unit": {"CH8BN": 1}, "dimensions_of_bonding": 0, "is_polar": false, "nearest_neighbours_Å": {"H–N": 1.02, "C–H": 1.09, "H–B": 1.22}, "neighbours": {"C": "3 H at 1.09 Å and 1 N at 1.48 Å", "H1 and H5": "1 C at 1.09 Å", "H2 and H4": "1 B at 1.22 Å", "H3": "1 N at 1.02 Å", "B": "3 H at 1.22 Å and 1 N at 1.59 Å", "N": "2 H at 1.02 Å (106° apart), 1 C at 1.48 Å and 1 B at 1.59 Å (C–N–B 114°)"}, "lowest_mixture_of_other_formulas": [{"formula": "CH4", "space_group": "I-43m", "share_of_atoms": 0.455, "formation_energy_eV_per_atom": -0.258, "structure_is_from": "the Materials Project"}, {"formula": "H2", "space_group": "I4/mmm", "share_of_atoms": 0.364, "formation_energy_eV_per_atom": -0.004, "structure_is_from": "the Materials Project"}, {"formula": "BN", "space_group": "P6_3/mmc", "share_of_atoms": 0.182, "formation_energy_eV_per_atom": -1.409, "structure_is_from": "the Materials Project"}], "energy_above_that_mixture_meV_per_atom": 132}, "measured": ["Measured at 150 K: a = 11.135 Å, b = 6.558 Å and c = 4.919 Å (Aldridge et al., Journal of the American Chemical Society, 2009; COD 4103909). The relaxed volume is 6.8% smaller. In the measured cell, the relaxed fractional coordinates put every atom but H within 0.04 Å of its measured place, and every H within 0.18 Å. A measured place of H is often rough, above all where it was found with X-rays, which hardly see H and put it too near the atom that it is bonded to.", "Measured: volume 8.16 Å³/atom (150 K, diffraction)."], "structure": {"cell": {"a": 11.057, "b": 6.29, "c": 4.815}, "sites": [["C", "4c", 0.2107, 0.25, 0.1601], ["H", "4c", 0.2354, 0.25, 0.3792], ["H", "4c", 0.4232, 0.25, 0.6882], ["H", "8d", 0.043, 0.1203, 0.2282], ["H", "8d", 0.0749, 0.092, 0.7023], ["H", "8d", 0.2473, 0.1093, 0.0592], ["B", "4c", 0.0335, 0.25, 0.8137], ["N", "4c", 0.0778, 0.25, 0.1277]], "relaxed_in": "r²SCAN+rVV10", "before_relaxation": {"source": "a measured one from the Crystallography Open Database", "space_group": "Pnma", "cell": {"a": 11.135, "b": 6.558, "c": 4.919}, "sites": [["C", "4c", 0.2095, 0.25, 0.156], ["H", "4c", 0.2307, 0.25, 0.347], ["H", "4c", 0.4312, 0.25, 0.678], ["H", "8d", 0.0488, 0.1425, 0.211], ["H", "8d", 0.0685, 0.1081, 0.716], ["H", "8d", 0.2401, 0.1294, 0.07], ["B", "4c", 0.0318, 0.25, 0.8187], ["N", "4c", 0.0777, 0.25, 0.1256]]}}, "notes_on_the_results": {"notes": ["DFT reaches this structure both by itself and after a learned potential has taken the relaxation's first steps. No distortion of lower symmetry was looked for, except any that an order of spins or orbitals brings, so the crystal may be unstable against one.", "Its volume ends 7% smaller than in the measured structure from which it began. The calculation leaves out thermal and zero-point expansion.", "The strongest bonds, judged by their lengths, form separate CH₈BN groups, and the shortest contact between those is H–H at 1.90 Å. Between atoms other than H it is B–N at 3.34 Å.", "The relaxed crystal is itself among the listed phases, one from the Materials Project, and the Materials Project or the COD lists a sample in its space group.", "No moments survive from a start with parallel spins.", "The band gap is indirect, from a point near k = (0, 0, 0.19) to Γ. At their nearest, the two edges' k-points lie 0.25 Å⁻¹ apart. The least direct gap lies at Γ. Here k is in the reciprocal axes of the conventional cell."]}, "run_times": {"relaxation_and_ground_state": ["The learned potential PET-MAD, first guess at the structure, which DFT may not use (44 atoms): 20 s on 4 vCPUs (AMD EPYC).", "r²SCAN+rVV10 single point, 2 runs (44 atoms, 24 k-points, spin-polarised): 8 to 10 s each on 16 vCPUs (AMD EPYC).", "r²SCAN+rVV10 relaxation, 4 runs (44 atoms): from 9 s (120 k-points, 2 steps) to 15 s (24 k-points, 12 steps) on 16 vCPUs (AMD EPYC), summing to 49 s.", "r²SCAN+rVV10 single point with band energies, 2 runs (44 atoms, 24 k-points): 5 s (bands at 11 k-points) and 10 s (bands at 68 k-points) on 16 vCPUs (AMD EPYC).", "Together these used 23 vCPU-minutes."]}}